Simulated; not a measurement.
{"formula": "PbMoO4", "space_group": "I4_1/a", "property": "an insulator's gap by self-consistent GW, the same whatever the starting functional", "method": {"name": "QSGW, starting from the crystal as relaxed in r²SCAN", "program": "VASP 6.6.1; our DFT code", "as_run": ["QSGW, by VASP on top of our DFT code's G₀W₀, on the structure that r²SCAN relaxed in our DFT code, without spin–orbit coupling or phonons. Starting from HSE06, the levels and orbitals are iterated in both G and the screening."], "by_quantity": ["band gap, least direct gap: QSGW"], "in_general": "Quasiparticle self-consistent GW iterates the levels and orbitals until they reproduce themselves, so it doesn't depend on the starting functional. Its screening lacks the attraction between electrons and holes and is too weak, so its gaps were 0.55 eV wider than measured ones on average over 154 crystals (Großmann and colleagues, 2025). Spin–orbit coupling and phonons, which both narrow gaps, are left out. Our DFT code calculates the first step and VASP the further cycles. Our own scripts extrapolate the first step in plane waves and k-points, add the cycles' change, corrected for their coarse mesh, and interpolate onto denser bands."}, "notes": ["QSGW, by VASP on top of our DFT code's G₀W₀, on the structure that r²SCAN relaxed in our DFT code, without spin–orbit coupling or phonons. Starting from HSE06, the levels and orbitals are iterated in both G and the screening.", "Spin–orbit coupling on Pb can narrow the gap by tenths of an eV or more where its p or d states form a band edge, above all a degenerate one."], "structure": {"origin_choice": 2, "cell": {"a": 5.455, "c": 12.067}, "sites": [["Pb", "4a", 0, 0.25, 0.125], ["Mo", "4b", 0, 0.25, 0.625], ["O", "16f", 0.1385, 0.0165, 0.7063]], "relaxed_in": "r²SCAN", "starting_structure": "a measured one from the Crystallography Open Database"}, "values": {"band_gap_by_QSGW_in_eV": 4.95, "least_direct_gap_by_QSGW_in_eV": 5.08}, "notes_on_the_results": {"notes": ["Band gap by QSGW: 4.95 eV, indirect, from a point near k = (0.33, 0.41, 0) to a point near k = (0.47, 0.03, 0.08). The least direct gap is 5.08 eV, at a point near k = (0.47, 0.01, 0). Here k is in the reciprocal axes of the conventional cell.", "Between the two edge states HSE06 gives a gap of 3.75 eV, one step of GW from it gives 4.63 and QSGW gives 4.95."], "on_the_method": {"caveats": ["The numerical error is about ±0.20 eV, its largest part from the last cycles' scatter."], "uncertainty_of_the_calculation": {"band gap": "0.2 eV"}}}, "run_times": {"this_calculation": ["Our DFT code, G₀W₀@HSE06 quasiparticle energies with their ground state (12 atoms, 16 k-points, 460 bands, 100 eV screening cutoff): 4.4 min on 4 vCPUs (Intel Xeon).", "Our DFT code, G₀W₀@HSE06 quasiparticle energies with their ground state (12 atoms, 32 k-points, 460 bands, 100 eV screening cutoff): 3.7 min on 16 vCPUs (Intel Xeon).", "Our DFT code, G₀W₀@r²SCAN quasiparticle energies with their ground state, 3 runs (12 atoms, 4 k-points): from 27 s (460 bands, 100 eV screening cutoff) to 2.6 min (924 bands, 165 eV screening cutoff) on 4 vCPUs (Intel Xeon), summing to 4.1 min.", "Our DFT code, G₀W₀@r²SCAN quasiparticle energies with their ground state (12 atoms, 4 k-points, 1,769 bands, 260 eV screening cutoff): 7.3 min on 16 vCPUs (Intel Xeon).", "Our DFT code, r²SCAN single point with band energies, 2 runs (12 atoms, 75 k-points): 4 s (bands at 2 k-points) and 6 s (bands at 5 k-points) on 4 vCPUs (Intel Xeon)."]}}